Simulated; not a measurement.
{"formula": "Rb3Ag2NpBr9", "space_group": "P-3m1", "property": "band gap", "method": {"name": "HSE06, without phonons or spin–orbit coupling", "program": "dft", "known_error": "We have no test on such magnets, and in our tests on four magnetic dioxides of actinides HSE06 missed the measured gap by 0.3 eV on average."}, "notes": ["Whether the gap is direct is judged in the zone of the magnetic cell, which is twice as large as the crystal's primitive cell and folds its bands.", "Spin–orbit coupling, which is left out, splits a partly filled f shell, and may change this gap markedly.", "The remaining notes are on the crystal's structure and ground state.", "A partly filled 5f shell has several states in r²SCAN, and a calculation can end in one that is up to 0.1 eV per atom above the lowest, with another gap and another ranking of the magnetic orders.", "The ground state's moments on neptunium are the spins alone, without the orbital moments that spin–orbit coupling brings. The real moments on neptunium, and their order, may be quite different, or they may vanish.", "r²SCAN puts the filled 5f levels of neptunium too high and the empty ones too low, so the real gap may be much wider than r²SCAN's, as it was by 1.5 to 2 eV in our tests of three dioxides.", "r²SCAN+rVV10 can choose the wrong magnetic order, or give one to a crystal that really has none."], "caution": "The crystal's structure or ground state is in some doubt; see the notes after the results.", "structure": {"cell": {"a": 7.816, "c": 9.722}, "sites": [["Rb", "1a", 0, 0, 0], ["Rb", "2d", "1/3", "2/3", 0.2744], ["Ag", "2d", "1/3", "2/3", 0.8473], ["Np", "1b", 0, 0, 0.5], ["Br", "3e", 0.5, 0, 0], ["Br", "6i", 0.1662, 0.8338, 0.6646]], "relaxed_in": "r²SCAN+rVV10", "starting_structure": "a calculated one from the Alexandria database"}, "values": {"band_gap_eV": 1.34, "gap_type": "indirect", "least_direct_gap_eV": 1.39, "band_gap_with_spin_orbit_eV": null}, "ground_state": {"method": "r²SCAN+rVV10", "program": "dft", "energy_above_hull_meV_per_atom": 47, "band_gap_eV": 0.57, "band_gap_with_spin_orbit_eV": 0.51, "magnetic_order": "antiferromagnetic"}, "notes_on_the_results": {"notes": ["HSE06 with spin–orbit coupling isn't set up here for magnets. The change that the coupling makes in r²SCAN+rVV10 would leave a gap of 1.28 eV, but what it does to this partly filled shell there needn't hold in HSE06.", "The remaining notes are on the crystal's structure and ground state.", "The ground state's band edges weren't searched for again with spin–orbit coupling, so its gap with that may be too wide."]}, "run_times": {"this_property": ["HSE06 single point with band energies, 2 runs (30 atoms, 9 k-points, bands at 7 k-points, spin-polarised): 16 to 19 min each on 32 vCPUs (Intel Xeon).", "PBEsol+U single point, 2 runs (30 atoms, 4 k-points, spin-polarised): 58 s to 14 min each on 4 vCPUs (Intel Xeon).", "PBEsol+U search for the lowest filling of the orbitals (30 atoms, 4 k-points, spin-polarised, light settings): 6.0 min on 4 vCPUs (Intel Xeon).", "Together these used 20 vCPU-hours."]}}